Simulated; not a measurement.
{"formula": "Ba3In2NpO9", "space_group": "P-3m1", "property": "band gap", "method": {"name": "HSE06, without phonons or spin–orbit coupling", "program": "dft", "known_error": "We have no test on such magnets, and in our tests on four magnetic dioxides of actinides HSE06 missed the measured gap by 0.3 eV on average."}, "notes": ["Whether the gap is direct is judged in the zone of the magnetic cell, which is twice as large as the crystal's primitive cell and folds its bands.", "Spin–orbit coupling, which is left out, splits a partly filled f shell, and may change this gap markedly.", "The remaining notes are on the crystal's structure and ground state.", "A partly filled 5f shell has several states in r²SCAN, and a calculation can end in one that is up to 0.1 eV per atom above the lowest, with another gap and another ranking of the magnetic orders.", "The ground state's moments on neptunium are the spins alone, without the orbital moments that spin–orbit coupling brings. The real moments on neptunium, and their order, may be quite different, or they may vanish.", "r²SCAN puts the filled 5f levels of neptunium too high and the empty ones too low, so the real gap may be much wider than r²SCAN's, as it was by 1.5 to 2 eV in our tests of three dioxides.", "r²SCAN can choose the wrong magnetic order, or give one to a crystal that really has none."], "values": {"band_gap_eV": 3.25, "gap_type": "indirect", "least_direct_gap_eV": 3.31, "band_gap_with_spin_orbit_eV": null}, "structure": {"cell": {"a": 6.002, "c": 7.382}, "sites": [["Ba", "1a", 0, 0, 0], ["Ba", "2d", "1/3", "2/3", 0.3055], ["In", "2d", "1/3", "2/3", 0.8389], ["Np", "1b", 0, 0, 0.5], ["O", "3e", 0.5, 0, 0], ["O", "6i", 0.162, 0.838, 0.6609]], "relaxed_in": "r²SCAN", "starting_structure": "a calculated one from the Alexandria database"}, "ground_state": {"method": "r²SCAN", "program": "dft", "energy_above_hull_meV_per_atom": 0, "band_gap_eV": 2.27, "band_gap_with_spin_orbit_eV": 1.94, "magnetic_order": "antiferromagnetic"}, "notes_on_the_results": {"notes": ["HSE06 with spin–orbit coupling isn't set up here for magnets. The change that the coupling makes in r²SCAN would leave a gap of 2.92 eV, but what it does to this partly filled shell there needn't hold in HSE06."]}, "run_times": {"this_property": ["HSE06 single point with band energies, 2 runs (30 atoms, 18 k-points, bands at 9 k-points, spin-polarised): 11 to 20 min each on 16 vCPUs.", "PBEsol+U single point, 2 runs (30 atoms, 8 k-points, spin-polarised): 40 to 48 s each on 4 vCPUs (Intel Xeon).", "PBEsol+U search for the lowest filling of the orbitals (30 atoms, 8 k-points, spin-polarised, light settings): 31 s on 4 vCPUs (Intel Xeon).", "Together these used 8.3 vCPU-hours."]}}